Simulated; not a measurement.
{"formula": "LiMgN", "space_group": "Pnma", "property": "elastic stiffness", "method": {"name": "r²SCAN, from the stresses under strains of about 1% with the atoms relaxed, at 0 K", "program": "dft", "known_error": "In our tests of r²SCAN on semiconductors and insulators without moments, the bulk modulus was typically 6% from the measured one (167 crystals), and the shear modulus 4%, mostly too high (57)."}, "notes": ["The constants are the independent ones, in Voigt's notation, with x along a and y in the plane of a and b.", "The first three moduli are a polycrystal's, as Hill's means of Reuss's and Voigt's bounds, and they give the sound speeds and the Debye temperature. The hydrostatic bulk modulus is a single crystal's, in the limit of zero pressure. The minimum conductivity is Cahill's estimate of what vibrations alone would carry in the same solid fully disordered, at high temperature, and isn't the crystal's.", "An elastically stable crystal can still have unstable vibrations.", "The remaining notes are on the crystal's structure and ground state.", "The gap in r²SCAN is typically 20 to 30% too narrow, by our tests."], "values": {"bulk_modulus_GPa": 104, "shear_modulus_GPa": 86.5, "young_modulus_GPa": 203, "poisson_ratio": 0.17, "elastically_stable": true, "elastic_constants_GPa": {"C11": 207, "C12": 87.5, "C13": 18.3, "C22": 209, "C23": 27.1, "C33": 254, "C44": 69.8, "C55": 76.9, "C66": 125}, "density_g_per_cm3": 2.43, "hydrostatic_bulk_modulus_GPa": 104, "bulk_modulus_bounds_GPa": [104, 104], "shear_modulus_bounds_GPa": [82.8, 90.2], "universal_anisotropy_index": 0.45, "bulk_over_shear_modulus": 1.2, "young_moduli_along_x_y_z_GPa": [170, 170, 250], "linear_compressibilities_along_x_y_z_per_TPa": [3.27, 2.98, 3.38], "longitudinal_sound_speed_km_per_s": 9.5, "transverse_sound_speed_km_per_s": 5.97, "mean_sound_speed_km_per_s": 6.57, "debye_temperature_K": 899, "minimum_lattice_thermal_conductivity_W_per_m_K": 2.5}, "measured": ["Measured on LiMgN (antifluorite type): density 2.41 g/cm³."], "structure": {"cell": {"a": 7.13, "b": 3.482, "c": 4.983}, "sites": [["Li", "4c", 0.0968, 0.25, 0.0271], ["Mg", "4c", 0.1437, 0.25, 0.5198], ["N", "4c", 0.3796, 0.25, 0.7691]], "relaxed_in": "r²SCAN", "starting_structure": "a calculated one from the Materials Project"}, "ground_state": {"method": "r²SCAN", "program": "dft", "energy_above_hull_meV_per_atom": 0, "magnetic_order": "none"}, "run_times": {"this_property": ["r²SCAN relaxation in a fixed cell for the elastic constants, 3 runs (12 atoms, 140 k-points, 4 steps): 5 to 7 s each on 16 vCPUs, summing to 19 s.", "r²SCAN relaxation in a fixed cell for the elastic constants, 3 runs (12 atoms, 140 k-points, 4 steps): 10 to 41 s each on 4 vCPUs, summing to 66 s.", "Together these used 9.5 vCPU-minutes."]}}